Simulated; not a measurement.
{"formula": "PtSeCl", "space_group": "P4_2/mmc", "property": "electric field gradients and quadrupole couplings", "method": {"name": "r²SCAN", "program": "dft", "known_error": "In our tests on 74 crystals, 83 quadrupole couplings of various elements lay typically 10% from the measured ones, and within 25% four times in five, though small ones can be far off."}, "notes": ["The gradients are for atoms at rest. Vzz is the tensor's principal value of largest size. A coupling is the size of eQVzz/h, for the isotope's tabulated quadrupole moment Q (Stone, IAEA, INDC(NDS)-0833, 2021).", "Spin–orbit coupling is left out, which can move the gradients at and beside Pt. In our tests it moved some heavy elements' by next to nothing, and Bi's in Bi₂Se₃ by over half."], "caution": "Some of these results are doubtful; see the notes after them.", "values": {"sites": {"Pt": {"Vzz_1e21_V_per_m2": null}, "Se": {"Vzz_1e21_V_per_m2": 4.16, "asymmetry": 0.91}, "Cl": {"Vzz_1e21_V_per_m2": -17.9, "asymmetry": 0.47, "Vzz_axis": "along c", "isotope": "35Cl", "quadrupole_coupling_size_MHz": 35.5, "highest_NQR_line_MHz": 18.4}}}, "structure": {"cell": {"a": 7.193, "c": 5.448}, "sites": [["Pt", "4j", 0.2508, 0, 0], ["Se", "4l", 0.2253, 0, 0.5], ["Cl", "4k", 0.2278, 0.5, 0.5]], "relaxed_in": "r²SCAN", "starting_structure": "a calculated one, made by putting other elements into a structure from the Materials Project or the Crystallography Open Database and relaxing it with the learned potential PET-OMat"}, "ground_state": {"method": "r²SCAN", "program": "dft", "energy_above_hull_meV_per_atom": 0, "magnetic_order": "none"}, "notes_on_the_results": {"notes": ["In 10²¹ V/m², Vzz comes out as +9.48 (asymmetry 1.00) at Pt. That isn't given as a value, since it's what is left of large parts that cancel, on which our codes have disagreed.", "By Löwdin's projections, Cl's p orbital along the axis of Vzz holds 1.98 electrons, and the two across it 1.71 each on average. These counts move charge from anions to cations, so they compare only between sites with like neighbours, and to about 0.03 electron. In our tests such counts followed large changes of a gradient, but not always those of about 10%.", "At Se, a coarser mesh of k-points may change the gradient by up to a quarter, or by 0.04 × 10²¹ V/m² where it is small.", "Where the asymmetry is near 1, Vzz's sign and axis say little."]}, "run_times": {"this_property": ["r²SCAN single point with electric field gradients (12 atoms, 686 k-points): 21 s on 16 vCPUs (Intel Xeon).", "r²SCAN single point with electric field gradients (12 atoms, 300 k-points): 35 s on 4 vCPUs (Intel Xeon).", "r²SCAN single point (12 atoms, 300 k-points): 51 s on 4 vCPUs (Intel Xeon).", "Together these used 11 vCPU-minutes."]}}